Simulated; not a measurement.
{"series": "Cl at the asymmetric 52.2° boundary (3 -4 0)/(2 -11 10) (Σ75) of Cu (fcc)", "what_changes": "the coverage", "about": "These values are gathered from the members' own records, and the series may have further members that aren't given here. A pair of members is compared in the methods that have both. The methods disagree on it if two put it in opposite orders, each by more than any stated margin, and it's otherwise too close to tell if one is within that margin. Signs are counted likewise. A percentage is null where the mean size is within the margin. Agreement between methods doesn't show that they're right.", "quantities": [{"quantity": "the added specific resistance at 300 K, in fΩ m²", "methods_and_checks": ["Plane-wave DFT, of one flat boundary in a small repeat, which r²SCAN relaxed from learned potentials' proposals. Clean, it has about 0.2 fΩ m² in r²SCAN. A resistance is from the Landauer transmission, and leaves out the perfect crystals' ballistic one. We found no usable measurement of what a known amount of an impurity adds to a boundary's resistance. On elemental metals' clean boundaries this method missed its lab check, as in earlier studies, since real polycrystals resisted up to several times as much. These energies haven't been compared with measurements."], "members": [{"member": "2.09 per nm²", "note": "The host has changed its form, which the added resistance includes. With the guests taken out again, r²SCAN relaxes it to 1.36 eV a repeat above the clean form, where it has 0.218 fΩ m² against the clean form's 0.196. ", "r²SCAN": 0.234, "PBEsol": 0.224, "LAK": 0.24}, {"member": "4.17 per nm²", "note": "The host has changed its form, which the added resistance includes. With the guests taken out again, r²SCAN relaxes it to 0.35 eV a repeat above the clean form, where it has 0.181 fΩ m² against the clean form's 0.196. ", "r²SCAN": 0.608, "PBEsol": 0.571, "LAK": 0.63}, {"member": "8.34 per nm²", "note": "The host has changed its form, which the added resistance includes. With the guests taken out again, r²SCAN relaxes it to 0.16 eV a repeat above the clean form, where it has 0.211 fΩ m² against the clean form's 0.196. ", "r²SCAN": 1.396, "PBEsol": 1.326, "LAK": 1.433}], "agreement": {"margin": 0.003, "all methods": {"on_each_member's_sign": {"agree": 3, "disagree": 0}, "on_each_pair's_order": {"agree": 3, "disagree": 0}}, "PBEsol against r²SCAN": {"on_each_member's_sign": {"agree": 3, "disagree": 0}, "on_each_pair's_order": {"agree": 3, "disagree": 0}, "mean_difference": -0.039, "mean_absolute_difference_as_percent_of_the_mean_size": 5.2, "mean_absolute_difference_in_changes_between_members_as_percent_of_their_mean_size": 5.2}, "LAK against r²SCAN": {"on_each_member's_sign": {"agree": 3, "disagree": 0}, "on_each_pair's_order": {"agree": 3, "disagree": 0}, "mean_difference": 0.0217, "mean_absolute_difference_as_percent_of_the_mean_size": 2.9, "mean_absolute_difference_in_changes_between_members_as_percent_of_their_mean_size": 2.7}}}, {"quantity": "the segregation energy from the bulk, in eV for each guest, which favours the boundary if negative", "methods_and_checks": ["Plane-wave DFT, of one flat boundary in a small repeat, which r²SCAN relaxed from learned potentials' proposals. Clean, it has about 0.2 fΩ m² in r²SCAN. A resistance is from the Landauer transmission, and leaves out the perfect crystals' ballistic one. We found no usable measurement of what a known amount of an impurity adds to a boundary's resistance. On elemental metals' clean boundaries this method missed its lab check, as in earlier studies, since real polycrystals resisted up to several times as much. These energies haven't been compared with measurements."], "members": [{"member": "2.09 per nm²", "note": "The host has changed its form, which the added resistance includes. With the guests taken out again, r²SCAN relaxes it to 1.36 eV a repeat above the clean form, where it has 0.218 fΩ m² against the clean form's 0.196. ", "r²SCAN": -1.69, "PBEsol": -1.49, "RPBE": -1.45}, {"member": "4.17 per nm²", "note": "The host has changed its form, which the added resistance includes. With the guests taken out again, r²SCAN relaxes it to 0.35 eV a repeat above the clean form, where it has 0.181 fΩ m² against the clean form's 0.196. ", "r²SCAN": -2.01, "PBEsol": -1.73, "RPBE": -1.75}, {"member": "8.34 per nm²", "note": "The host has changed its form, which the added resistance includes. With the guests taken out again, r²SCAN relaxes it to 0.16 eV a repeat above the clean form, where it has 0.211 fΩ m² against the clean form's 0.196. ", "r²SCAN": -2.34, "PBEsol": -2.06, "RPBE": -2.07}], "agreement": {"margin": 0.1, "all methods": {"on_each_member's_sign": {"agree": 3, "disagree": 0}, "on_each_pair's_order": {"agree": 3, "disagree": 0}}, "PBEsol against r²SCAN": {"on_each_member's_sign": {"agree": 3, "disagree": 0}, "on_each_pair's_order": {"agree": 3, "disagree": 0}, "mean_difference": 0.253, "mean_absolute_difference_as_percent_of_the_mean_size": 12.6, "mean_absolute_difference_in_changes_between_members_as_percent_of_their_mean_size": 12.3}, "RPBE against r²SCAN": {"on_each_member's_sign": {"agree": 3, "disagree": 0}, "on_each_pair's_order": {"agree": 3, "disagree": 0}, "mean_difference": 0.257, "mean_absolute_difference_as_percent_of_the_mean_size": 12.7, "mean_absolute_difference_in_changes_between_members_as_percent_of_their_mean_size": 4.6}}}]}